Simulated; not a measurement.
{"formula": "LaY5Mg6", "space_group": "Cmmm", "property": "magnetic ground state among collinear orders", "method": {"name": "r²SCAN", "program": "dft", "known_error": "On metals with no moment on V to Ni or in an f shell in our tests, it told rightly whether a magnet has a net moment or is an antiferromagnet in 4 of 7, gave moments to 7 of 18 that have no magnetic order, and made weak magnets' moments several times too large. Its competing phases and elements may have used any of our builds. Put on one zero, their energies agreed within 0.13 meV per atom in nine of ten, but about one magnetic run in fifty ended in another state."}, "notes": ["The moments are spins alone, and a site's is that within a sphere whose radius is about 0.4 of its atom's shortest bond.", "A label such as Y1 counts that element's sites, in the structure's order."], "caution": "Some of these results are doubtful; see the notes after them.", "values": {"magnetic_order": "ferrimagnetic", "kind_of_order_is_decided_in_this_method": false, "net_moment_μB_per_formula_unit": 0.17, "magnetisation_T": 0.006, "site_moments_μB": {"La": -0.09, "Y1": 0.1, "Y2": -0.07, "Y3": 0.1}, "spin_polarisation_at_fermi_level_percent": -1, "list_of_orders": [{"order": "weak moments", "energy_meV_per_magnetic_atom": 0}, {"order": "no moments", "energy_meV_per_magnetic_atom": 0.7}]}, "structure": {"cell": {"a": 5.427, "b": 16.284, "c": 7.693}, "sites": [["La", "2a", 0, 0, 0], ["Y", "2d", 0, 0, 0.5], ["Y", "4i", 0, 0.3318, 0], ["Y", "4j", 0, 0.3364, 0.5], ["Mg", "4l", 0, 0.5, 0.255], ["Mg", "8n", 0, 0.1694, 0.2559]], "relaxed_in": "r²SCAN", "starting_structure": "a calculated one from the Alexandria database"}, "ground_state": {"method": "r²SCAN", "program": "dft", "energy_above_hull_meV_per_atom": 6}, "notes_on_the_results": {"notes": ["By their coarse meshes of k-points, the list's energies can be several meV off.", "The polarisation is averaged over about 0.1 eV, and is negative since it favours the minority spin.", "The magnetic order is undecided, since the lowest states are too close to rank with confidence. The values are for one of them. Spins are parallel out to 3.80 Å, and opposed in all of the La–Y1 pairs at 3.85 Å and in all of the Y2–Y3 pairs at 3.85 Å. DFT often gives a metal weak moments that the real one lacks, so this one's may not be real.", "This is the lowest state found from eight collinear starts. The list's distances and energies, per La or Y atom, are from rougher runs with fewer k-points, on the structure relaxed from parallel spins. With the full k-points, and relaxed only where that promised a gain, the best other state whose large spins aren't parallel, which has no moments, lies 1.0 meV per La or Y atom higher."]}}